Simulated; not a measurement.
{"formula": "GaAlAs2", "space_group": "P-4m2", "property": "point defect", "of": {"defect": "Mg on Ga's site"}, "method": {"name": "HSE06 supercell at one k-point, with the atoms relaxed from where r²SCAN left them after a search in PBEsol, and corrected for its size, with r²SCAN's changes of energy in a larger supercell of 96 atoms", "program": "VASP 6.6.1, with our DFT code for the band gap and the permittivities, and pydefect 0.10.1 for the correction", "known_error": "Only two deep acceptors' levels were checked, which were 0.06 and 0.13 eV deeper than measured; those tests had no larger supercell and no relaxation in the hybrid."}, "notes": ["Charges from +1 to −1 were calculated, in a supercell of 48 atoms whose images lie 10.6 Å apart. There, at one mean-value k-point, away from Γ, VASP relaxed seven defect structures with PBEsol, and then, with r²SCAN, the best at each charge that the defect held. A relaxation stops, often at its first step in the second functional, once it is predicted to gain under 4 meV more in the first or 8 meV in the second, and that gain is counted. One that runs out of steps may have up to 50 meV left. The size correction (after Kumagai and Oba) uses a static permittivity of 11.7 to 11.8 by axis.", "Only the nearest neighbours are listed, so longer bonds may be left out.", "A shallow level's depth isn't the hybrid's own, since the model takes its mass and permittivity from the study in r²SCAN.", "The remaining notes are on the crystal's structure and ground state.", "The gap in r²SCAN is typically 20 to 30% too narrow, by our tests."], "caution": "Some of these results are doubtful; see the notes after them.", "values": {"host_band_gap_eV": 1.84, "stable_charges": [0, -1], "transition_levels": [{"charges": "0/-1", "above_valence_band_eV": 0.04, "below_conduction_band_eV": 1.8, "kind": "shallow acceptor"}]}, "structure": {"cell": {"a": 4.013, "c": 5.668}, "sites": [["Ga", "1a", 0, 0, 0], ["Al", "1c", 0.5, 0.5, 0.5], ["As", "2g", 0, 0.5, 0.2507]], "relaxed_in": "r²SCAN", "starting_structure": "an ordered model of a disordered alloy, made by putting other elements into a structure from the Materials Project or the Crystallography Open Database and relaxing it with the learned potential PET-OMat"}, "ground_state": {"method": "r²SCAN", "program": "our DFT code", "energy_above_hull_meV_per_atom": 4, "magnetic_order": "none"}, "notes_on_the_results": {"notes": ["VASP then relaxed the perfect cell and two of the defect's structures in HSE06, on the same lattice. The perfect cell's atoms hardly moved. The valence-band top is the perfect cell's highest level, moved by r²SCAN's step from its k-point to the true top, and the gap of 1.8 eV is HSE06's by our DFT code.", "With r²SCAN, VASP also relaxed the states that are stable or nearly so in a larger supercell, of 96 atoms whose images lie 13.9 Å apart, and corrected them likewise. That changed their energies by −0.01 eV at −1. HSE06 wasn't run in that cell, and its energies at those charges are given the same changes.", "As the Fermi level rises through the gap, the defect's charge goes from 0 to −1. (0/−1) is shallow: no deeper state of its hole was found, and a hydrogen-like model with a calculated band mass of 0.39 free-electron masses binds it by roughly 0.038 eV. No positive state was found to be stable in the gap.", "Counting from the valence-band top, the study from r²SCAN's energies, in the same gap, has (0/−1) shallow, about 0.038 eV from the valence-band top by a hydrogen-like model.", "At a charge of −1, it has 4 As at 2.54 Å, where Ga had 4 As at 2.46 Å.", "In HSE06 some of the charge is in a band at a charge of 0, so that state is left out.", "The defect's own relaxation in HSE06 gained 0.00 eV at −1.", "These further numbers aren't settled. A state at a charge of 0 isn't counted, since some of the charge is in a band. If it is counted, then by HSE06's own states, at 0 and −1, (0/−1) lies 0.22 eV above the valence-band top. The energy of so spread a hole depends on the cell. At its one k-point, the perfect crystal's highest filled level lies 0.13 eV below the valence-band top, and the hole gains up to 0.12 eV by exchange with itself.", "Another form of this crystal is 1 meV per atom lower, so this one may be unstable to a distortion that this supercell can't hold."]}, "run_times": {"this_property": ["Our DFT code, r²SCAN single point (4 atoms, 96 k-points): 5 s on 4 vCPUs (AMD EPYC).", "Our DFT code, HSE06 single point with band energies (4 atoms, 245 k-points, bands at 2 k-points): 21 s on 16 vCPUs (AMD EPYC).", "Our DFT code, r²SCAN single point with band energies (4 atoms, 245 k-points, bands at 4 k-points): 5 s on 4 vCPUs (AMD EPYC).", "Our DFT code, r²SCAN DFPT Γ-point phonons, permittivity and Born charges with their ground state (4 atoms, 150 k-points, 968-point k-mesh for the density and further k-points of its own for the field's response): 52 s on 4 vCPUs (AMD EPYC).", "pydefect, finite-size charge corrections, 8 runs: 2 s each on 4 vCPUs (AMD EPYC), summing to 16 s.", "Its runs, timed or not, include those on the perfect crystal, and the semilocal search for the defect's structures."]}}